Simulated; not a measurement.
{"formula": "SrC2O2N2", "space_group": "R3c", "property": "relaxed structure and formation energy", "method": {"name": "r²SCAN", "program": "dft", "known_error": "On compounds other than oxides and halides in our tests, it missed measured formation enthalpies by 0.06 eV per atom and volumes by 1.6% on average. Its competing phases and elements may have used any of our builds. Put on one zero, their energies agreed within 0.13 meV per atom in nine of ten, but about one magnetic run in fifty ended in another state."}, "notes": ["A learned potential took the relaxation's first steps, and DFT finished it. No distortion of lower symmetry was looked for, except any that an order of spins or orbitals brings, so the crystal may be unstable against one.", "The hull is built from a list of measured and predicted phases of these elements, in the same method. Most of those were relaxed by a learned potential and then loosely by DFT, which in a few left the potential's cell as it was.", "A label such as C1 counts that element's sites, in the structure's order.", "Our list of phases has no other structure of this formula, so none was compared.", "The gap in r²SCAN is typically 20 to 30% too narrow, by our tests."], "structure": {"cell": {"a": 11.914, "c": 12.56}, "sites": [["Sr", "18b", 0.0049, 0.3573, 0], ["C", "18b", 0.1204, 0.022, 0.1416], ["C", "18b", 0.1263, 0.0423, 0.8811], ["O", "18b", 0.141, 0.4278, 0.8132], ["O", "18b", 0.1704, 0.4175, 0.5421], ["N", "18b", 0.023, 0.1247, 0.6405], ["N", "18b", 0.0442, 0.1306, 0.3827]], "relaxed_in": "r²SCAN", "before_relaxation": {"source": "a measured one from the Crystallography Open Database", "space_group": "R3c", "cell": {"a": 11.862, "c": 12.698}, "sites": [["Sr", "18b", 0.0047, 0.3566, 0], ["C", "18b", 0.1209, 0.0239, 0.1417], ["C", "18b", 0.1258, 0.0439, 0.8819], ["O", "18b", 0.141, 0.426, 0.8129], ["O", "18b", 0.171, 0.4171, 0.5435], ["N", "18b", 0.0232, 0.1252, 0.6416], ["N", "18b", 0.0446, 0.1303, 0.3851]]}}, "values": {"formation_energy_eV_per_atom": -1.367, "energy_above_hull_meV_per_atom": 0, "cohesive_energy_eV_per_atom": 5.98, "band_gap_eV": 4.47, "gap_is_direct": false, "least_direct_gap_eV": 4.49, "density_g_per_cm3": 3.32, "volume_Å3_per_atom": 12.25, "magnetic_order": "none", "dimensions_of_bonding": 3, "is_polar": true, "nearest_neighbours_Å": {"C–O": 1.29, "C–N": 1.34, "Sr–O": 2.53}, "neighbours": {"Sr": "6 O at 2.53 to 3.06 Å and 2 N at 2.59 and 2.60 Å", "C1 and C2": "1 O at 1.29 Å and 2 N at 1.34 to 1.35 Å", "O1": "1 C at 1.29 Å and 3 Sr (1 at 2.53, 1 at 2.73 and 1 at 2.80 Å)", "O2": "1 C at 1.29 Å and 3 Sr (1 at 2.54, 1 at 2.66 and 1 at 3.06 Å)", "N1 and N2": "2 C at 1.34 to 1.35 Å (117° apart) and 1 Sr at 2.59 to 2.60 Å"}, "shortest_distances_of_other_pairs_Å": {"Sr–C": 3.05}, "lowest_mixture_of_other_formulas": [{"formula": "SrCO3", "space_group": "Pnma", "share_of_atoms": 0.476, "formation_energy_eV_per_atom": -2.464, "structure_is_from": "the Materials Project"}, {"formula": "N2", "space_group": "Pa-3", "share_of_atoms": 0.191, "formation_energy_eV_per_atom": -0.016, "structure_is_from": "the Materials Project"}, {"formula": "SrCN2", "space_group": "Pnma", "share_of_atoms": 0.191, "formation_energy_eV_per_atom": -0.982, "structure_is_from": "the Materials Project"}, {"formula": "C", "share_of_atoms": 0.143}], "energy_above_that_mixture_meV_per_atom": -4}, "measured": ["Measured at an unlisted temperature: a = 11.862 Å and c = 12.698 Å (Kalmutzki et al., Inorganic Chemistry, 2014; COD 4341466). The relaxed volume is 0.2% smaller. In the measured cell, the relaxed fractional coordinates put every atom within 0.03 Å of its measured place.", "Measured: volume 12.28 Å³/atom (diffraction)."], "notes_on_the_results": {"notes": ["Its formula gives only the ratio of its atoms. Judged by their distances, some form C3N3O3 groups.", "Through its 6 O and 2 N, Sr shares edges with 4 Sr and 2 C, and corners with 4 Sr and 6 C. Through its 1 O and 2 N, each C shares an edge with 1 Sr, and corners with 3 Sr and 2 C (C–N–C 117°).", "The formation energy is relative to fcc Sr (ferromagnetic in r²SCAN, unlike the real metal; the moments lower that metal by about 8 meV per Sr atom), graphite, O₂ molecules and N₂ molecules.", "The relaxed crystal is itself among the listed phases, and the Materials Project or the COD lists a sample in its space group.", "No moments survive from a start with parallel spins.", "The band gap is indirect, from Γ to the zone-boundary point k = (0.5, 0.5, 0). The least direct gap lies at the zone-boundary point k = (0.5, 0.5, 0). Here k is in the reciprocal axes of the conventional cell."]}, "run_times": {"relaxation_and_ground_state": ["The learned potential PET-MAD, first guess at the structure, which DFT may not use (42 atoms): 23 s on 4 vCPUs (AMD EPYC).", "r²SCAN single point, 2 runs (42 atoms): 15 s (3×3×3 k-mesh, spin-polarised) and 17 s (108 k-points) on 16 vCPUs (AMD EPYC).", "r²SCAN relaxation (42 atoms, 3×3×3 k-mesh, 6 steps): 14 s on 16 vCPUs (AMD EPYC).", "r²SCAN single point with band energies, 2 runs (42 atoms, 3×3×3 k-mesh): 22 s (bands at 21 k-points) and 30 s (bands at 37 k-points) on 16 vCPUs (AMD EPYC).", "Together these used 28 vCPU-minutes."]}}